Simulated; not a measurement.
{"series": "added Cl (1/12 for each (1×1) cell), on bare bcc (110) faces of the class: metal", "what_changes": "the material, and with it the slab's cell and thickness", "about": "These values are gathered from the members' own records, and the series may have further members that aren't given here. A pair of members is compared in the methods that have both. The methods disagree on it if two put it in opposite orders, each by more than any stated margin, and it's otherwise too close to tell if one is within that margin. Signs are counted likewise. A percentage is null where the mean size is within the margin. Agreement between methods doesn't show that they're right.", "quantities": [{"quantity": "the mean energy of 1/2 Cl₂(g) → Cl(surface), in eV", "methods_and_checks": [{"for": ["bare Fe(110), at 1.4 per nm²"], "about": "r²SCAN+rVV10, on the lowest structures that a search on learned potentials and DFT's relaxations found. A mean or a change counts from the starting surface. The cell keeps the untreated lattice, so a modified layer can be strained. Energies have no zero-point, thermal or spin–orbit terms, and none is a barrier. Against measurements, r²SCAN+rVV10 overbound atoms on metals by a mean 12% of their bonds (28% for halogens), where RPBE erred by 5%, and its shifts of levels were off by 38%. Both missed our marks."}, {"for": ["bare Mo(110), at 1.2 per nm²", "bare Ta(110), at 1.1 per nm²", "bare W(110), at 1.2 per nm²"], "about": "r²SCAN+rVV10, on the lowest structures that a search on learned potentials and DFT's relaxations found. A mean or a change counts from the starting surface. RPBE and rev-vdW-DF2 are single points on the r²SCAN+rVV10 structures and lattice, and of those only rev-vdW-DF2 has dispersion. The cell keeps the untreated lattice, so a modified layer can be strained. Energies have no zero-point, thermal or spin–orbit terms, and none is a barrier. Against measurements, r²SCAN+rVV10 overbound atoms on metals by a mean 12% of their bonds (28% for halogens), where RPBE erred by 5%, and its shifts of levels were off by 38%. Both missed our marks."}], "members": [{"member": "bare Fe(110), at 1.4 per nm²", "note": "The added atoms lie on the surface, and break none of its back bonds.", "r²SCAN+rVV10": -3.19, "RPBE": -2.31, "rev-vdW-DF2": -2.76}, {"member": "bare Mo(110), at 1.2 per nm²", "note": "The added atoms lie on the surface, and break none of its back bonds.", "r²SCAN+rVV10": -3.27, "RPBE": -2.54, "rev-vdW-DF2": -3.01}, {"member": "bare Ta(110), at 1.1 per nm²", "note": "The added atoms lie on the surface, and break none of its back bonds.", "r²SCAN+rVV10": -3.73, "RPBE": -2.9, "rev-vdW-DF2": -3.36}, {"member": "bare W(110), at 1.2 per nm²", "note": "The added atoms lie on the surface, and break none of its back bonds.", "r²SCAN+rVV10": -3.09, "RPBE": -2.35, "rev-vdW-DF2": -2.82}], "agreement": {"margin": 0.03, "RPBE against r²SCAN+rVV10": {"on_each_member's_sign": {"agree": 4, "disagree": 0}, "on_each_pair's_order": {"agree": 5, "disagree": 1}, "mean_difference": 0.795, "mean_absolute_difference_as_percent_of_the_mean_size": 23.9, "mean_absolute_difference_in_changes_between_members_as_percent_of_their_mean_size": 27.0}, "rev-vdW-DF2 against r²SCAN+rVV10": {"on_each_member's_sign": {"agree": 4, "disagree": 0}, "on_each_pair's_order": {"agree": 5, "disagree": 1}, "mean_difference": 0.333, "mean_absolute_difference_as_percent_of_the_mean_size": 10.0, "mean_absolute_difference_in_changes_between_members_as_percent_of_their_mean_size": 30.5}}}, {"quantity": "the change of the work function, in eV", "methods_and_checks": [{"for": ["bare Fe(110), at 1.4 per nm²"], "about": "r²SCAN+rVV10, on the lowest structures that a search on learned potentials and DFT's relaxations found. A mean or a change counts from the starting surface. The cell keeps the untreated lattice, so a modified layer can be strained. Energies have no zero-point, thermal or spin–orbit terms, and none is a barrier. Against measurements, r²SCAN+rVV10 overbound atoms on metals by a mean 12% of their bonds (28% for halogens), where RPBE erred by 5%, and its shifts of levels were off by 38%. Both missed our marks."}, {"for": ["bare Mo(110), at 1.2 per nm²", "bare Ta(110), at 1.1 per nm²", "bare W(110), at 1.2 per nm²"], "about": "r²SCAN+rVV10, on the lowest structures that a search on learned potentials and DFT's relaxations found. A mean or a change counts from the starting surface. RPBE and rev-vdW-DF2 are single points on the r²SCAN+rVV10 structures and lattice, and of those only rev-vdW-DF2 has dispersion. The cell keeps the untreated lattice, so a modified layer can be strained. Energies have no zero-point, thermal or spin–orbit terms, and none is a barrier. Against measurements, r²SCAN+rVV10 overbound atoms on metals by a mean 12% of their bonds (28% for halogens), where RPBE erred by 5%, and its shifts of levels were off by 38%. Both missed our marks."}], "members": [{"member": "bare Fe(110), at 1.4 per nm²", "r²SCAN+rVV10": -0.09, "RPBE": -0.02, "rev-vdW-DF2": -0.04}, {"member": "bare Mo(110), at 1.2 per nm²", "r²SCAN+rVV10": -0.06, "RPBE": -0.03, "rev-vdW-DF2": -0.05}, {"member": "bare Ta(110), at 1.1 per nm²", "r²SCAN+rVV10": -0.17, "RPBE": -0.15, "rev-vdW-DF2": -0.15}, {"member": "bare W(110), at 1.2 per nm²", "r²SCAN+rVV10": -0.18, "RPBE": -0.15, "rev-vdW-DF2": -0.16}], "agreement": {"margin": 0.03, "RPBE against r²SCAN+rVV10": {"on_each_member's_sign": {"agree": 2, "disagree": 0, "too_close_to_tell": 2}, "on_each_pair's_order": {"agree": 4, "disagree": 0, "too_close_to_tell": 2}, "mean_difference": 0.0375, "mean_absolute_difference_as_percent_of_the_mean_size": 30.0, "mean_absolute_difference_in_changes_between_members_as_percent_of_their_mean_size": 34.1}, "rev-vdW-DF2 against r²SCAN+rVV10": {"on_each_member's_sign": {"agree": 4, "disagree": 0}, "on_each_pair's_order": {"agree": 4, "disagree": 0, "too_close_to_tell": 2}, "mean_difference": 0.025, "mean_absolute_difference_as_percent_of_the_mean_size": 20.0, "mean_absolute_difference_in_changes_between_members_as_percent_of_their_mean_size": 27.3}}}]}